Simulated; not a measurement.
{"formula": "Rb2O", "space_group": "Fm-3m", "property": "electronic permittivity and Born charges", "method": {"name": "HSE06 perturbation theory, with the ions held, on the structure from r²SCAN+rVV10", "program": "dft", "known_error": "In our tests of HSE06 on 19 crystals without moments, the electronic permittivity was typically 2% from the measured one, and at worst 35% too low."}, "notes": ["The indices and the reflectance, at normal incidence, hold well below the gap and above the vibrations, and the polarisability is by Clausius and Mossotti's relation.", "The structure's stability wasn't tested in HSE06.", "The remaining notes are on the crystal's structure and ground state.", "The gap in r²SCAN+rVV10 is typically 20 to 30% too narrow, by our tests."], "values": {"electronic_permittivity": 2.97, "refractive_index": 1.72, "principal_refractive_indices": [1.723, 1.723, 1.723], "birefringence": 0.0, "reflectance_below_the_gap": 0.071, "electronic_polarisability_Å3_per_formula_unit": 7.09, "electronic_permittivity_tensor": [[2.97, 0, 0], [0, 2.97, 0], [0, 0, 2.97]], "born_charges_e": [{"site": "Rb", "mean": 1.07}, {"site": "O", "mean": -2.14}]}, "structure": {"cell": {"a": 6.691}, "sites": [["Rb", "8c", 0.25, 0.25, 0.25], ["O", "4a", 0, 0, 0]], "relaxed_in": "r²SCAN+rVV10", "starting_structure": "a measured one from the Crystallography Open Database"}, "ground_state": {"method": "r²SCAN+rVV10", "program": "dft", "energy_above_hull_meV_per_atom": 0, "magnetic_order": "none"}, "run_times": {"this_property": ["HSE06 single point (3 atoms, 4×4×4 k-mesh): 6 s on 16 vCPUs (AMD EPYC).", "HSE06 DFPT permittivity and Born charges with their ground state (3 atoms, 4×4×4 k-mesh, further k-points of its own for the field's response): 16 s on 16 vCPUs (AMD EPYC).", "Together these used 5.9 vCPU-minutes."]}}